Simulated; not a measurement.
{"formula": "ScZr2Zn", "space_group": "Cm", "property": "orbital make-up of the electronic states", "method": {"name": "r²SCAN, with Löwdin's projections of the states", "program": "our DFT code", "known_error": "In our tests on 61 crystals, our DFT code and VASP agreed within 0.05 eV on a centre and 1 point on a share nine times in ten, but another choice of orbitals often changes a share by 10 to 60% of itself, and typically moves a centre by 0.1 eV, or by 0.3 for an early metal's d and 0.7 for a metal's p."}, "notes": ["Our DFT code projects the states on free atoms' orbitals, made orthogonal by Löwdin's method, and our own script averages over energy, so counts and shares are approximate.", "A shell's centre is the mean energy of the middle 80% of its filled states, over all its element's atoms, and its marks are the means around their 10% and 90% points. Its count includes its share of the bonds, so a formally empty shell has one too.", "In our tests against measurement (in arXiv:1505.05245 and arXiv:2007.11150), r²SCAN put the d states of Zn and Cd 1.6 to 3.2 eV too high.", "Energies are from the Fermi level, and states are counted down to −17 eV. A shell may have gaps between its marks, so its centre is a mean and needn't be a level. Weight in a distant band can pull a mark far out, and the centre too.", "Densities of states are of both spins, and are converged to about 5%, except beside narrow peaks and in dips. Those at the Fermi level are averaged over about 0.1 eV, so beside a steep edge they take in its tail.", "The rest of the states lies in shells that aren't named, such as most elements' outer s, or in no orbital, as between the atoms. Most metals' empty p shells aren't projected on, so their neighbours' counts and shares take in part of that weight.", "The d shell of Sc is wide enough to take in part of the neighbours' states, so its weight in the filled states and at the Fermi level can be too high."], "values": {"filled_shells": {"Sc 3d": {"electrons_per_atom": 1.9, "centre_eV": -1.25, "lower_mark_eV": -3.1, "upper_mark_eV": -0.3}, "Zr 4d": {"electrons_per_atom": 3.3, "centre_eV": -1.33, "lower_mark_eV": -3.2, "upper_mark_eV": -0.3}, "Zn 3d": {"electrons_per_atom": 9.9, "centre_eV": -7.22, "lower_mark_eV": -7.3, "upper_mark_eV": -7.1}}, "states_at_the_fermi_level_per_eV_per_atom": 0.79, "mean_states_per_eV_per_atom_in_ranges_from_the_fermi_level": {"−1.5 to 0 eV": 1.06, "−0.3 to 0 eV": 0.8, "0 to 0.3 eV": 0.89, "0 to 1.5 eV": 1.05}, "shares_at_the_fermi_level_percent": {"Zr 4d": 59, "Sc 3d": 22, "the rest": 19}, "states_at_the_fermi_level_per_eV_per_atom_of_its_element": {"Sc 3d": 0.69, "Zr 4d": 0.94, "Zn 3d": 0.012}}, "structure": {"cell": {"a": 10.983, "b": 3.243, "c": 5.21, "beta": 115.16}, "sites": [["Sc", "2a", 0, 0, 0], ["Zr", "2a", 0.2186, 0, 0.632], ["Zr", "2a", 0.4451, 0, 0.4496], ["Zn", "2a", 0.7257, 0, 0.0986]], "relaxed_in": "r²SCAN", "starting_structure": "a calculated one from the Alexandria database"}, "ground_state": {"method": "r²SCAN", "program": "our DFT code", "energy_above_hull_meV_per_atom": 88, "magnetic_order": "none"}, "notes_on_the_results": {"notes": ["Within 1.5 eV of the Fermi level the density of states, per eV and atom and averaged over about 0.1 eV, is highest (1.49) at +1.30 eV. Within 1.5 eV of the Fermi level it is lowest (0.77) at −0.15 eV."]}, "run_times": {"this_property": ["Our DFT code, r²SCAN single point with density of states (4 atoms, 1,152 k-points, 6,174-point k-mesh for the density of states): 23 s on 16 vCPUs (AMD EPYC)."]}}